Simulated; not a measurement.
{"material": "amorphous Sb₂₄Te₄₆Se₃₀", "family": "infrared chalcogenide glasses", "design": {"base": "Te", "second": "Se", "second_percent": 30, "third": "Sb", "third_percent": 24, "fourth": null, "fourth_percent": 0}, "nominal_atomic_percent": {"Sb": 24.0, "Se": 30.0, "Te": 46.0}, "method": "One cell of this glass. A learned potential (a NEP) made a melt of about 100 atoms at 1400 K. The DFT code then cooled it on r²SCAN+rVV10's own forces, from 1200 to 300 K at 14 K/ps under 0.3 GPa, at Γ, with large-core PAW datasets, a cutoff of 300 eV, a smearing of 0.15 eV, steps of 10 fs and a loose convergence of the electrons. It then relaxed the atoms and the volume at 0 K, with its usual datasets. One cell's values scatter about the glass's. The load was chosen to bring six trial glasses near their measured densities when a learned potential cooled them. So fast a quench leaves more disorder than a real glass has, and the composition may really crystallise or unmix. The DFT code calculated the cells in r²SCAN+rVV10 at Γ, without spin. A cell counts as relaxed if no force is over 0.15 eV/Å. A learned potential proposes how the ions follow a strain or a field, and directions in which it slides are pinned. That can leave one cell's modulus a fifth too high. The moduli are Voigt's averages, an upper bound. Neighbours are counted within 0.4 Å of the sum of their covalent radii but not across four-membered rings, and their means are over the atoms. The mean bond length averages each kind of bond's median. The formation energy is from the elements' crystals, in the same build and at the same cutoff but on their own k-meshes, with no correction. The electrons' responses are plain r²SCAN's. ε∞ and the Born charges are by perturbation theory, on a shifted 2×2×2 mesh. The spectrum is the DFT code's, of independent electrons on a 2×2×2 mesh, with the empty bands raised by HSE06's shift. Tauc's line is fitted where α is 100,000 to 400,000 per cm. The index is at 1550 nm, from that spectrum alone. The index leaves out the defects' absorption, below the Tauc gap or under 0.25 eV in r²SCAN. From that cut up to the foot of the range of Tauc's fit, or to 0.2 eV above the cut if that is higher, ε₂ is capped by a curve of Tauc's form, (1 − cut/E)², which is scaled to meet the spectrum there, so that ε₂ falls to zero with no step. That shape is a choice. The cut, and the share of ε₂ that the cap keeps, are the whole glass's. A nearly gapless cell's index can be a fifth from the others'. In plain r²SCAN this cell's gap is 0.38 eV at Γ, but 0.20 eV on the spectrum's mesh, so a gap at Γ overstates its band gap.", "check_against_measurements": "None of these values has been checked against measurements.", "atoms_in_the_cell": {"Sb": 24, "Se": 30, "Te": 46}, "density_g_per_cm3": 5.527, "youngs_modulus_gpa": null, "mean_coordination": 2.4, "mean_bond_length_angstrom": 2.745, "formation_energy_ev_per_atom": -0.021, "refractive_index": 4.057, "tauc_gap_ev": 0.837, "bulk_modulus_gpa": null, "shear_modulus_gpa": null, "hse06_gap_between_levels_at_gamma_ev": 0.539, "failures": ["It gave no response to a field. Its gap in r²SCAN is under 0.25 eV, at Γ or on a 2×2×2 mesh, which is too narrow for a response to a field."], "structure_relaxed_by_dft": {"cubic_cell_side_angstrom": 14.968, "positions_angstrom": {"Sb": [[7.1, 13.019, 3.234], [9.397, 2.117, 4.635], [9.394, 12.157, 10.848], [6.427, 14.966, 7.134], [9.439, 8.891, 1.005], [12.111, 5.217, 8.35], [4.805, 13.53, 13.166], [2.407, 3.015, 7.994], [1.287, 8.982, 4.537], [7.561, 6.517, 11.146], [14.329, 14.301, 9.819], [12.493, 13.336, 13.069], [0.789, 2.503, 12.27], [7.878, 5.297, 7.779], [4.536, 4.151, 5.117], [4.72, 10.185, 1.992], [10.391, 3.359, 11.413], [14.548, 9.804, 0.54], [12.982, 11.967, 3.48], [14.553, 5.301, 3.017], [12.834, 10.556, 7.725], [3.318, 12.698, 4.598], [0.786, 7.49, 12.639], [4.263, 4.292, 11.052]], "Se": [[3.812, 9.763, 4.48], [13.839, 13.339, 5.936], [4.251, 12.843, 2.163], [8.325, 8.617, 12.396], [5.769, 3.846, 7.492], [11.955, 11.628, 11.193], [12.512, 3.209, 9.933], [3.27, 0.438, 4.636], [7.096, 10.342, 3.029], [13.933, 6.421, 5.306], [5.87, 0.472, 14.397], [8.41, 0.471, 1.239], [1.104, 3.324, 3.93], [2.835, 3.854, 13.166], [9.482, 4.504, 5.835], [2.866, 11.641, 9.814], [3.602, 1.965, 10.031], [0.885, 12.218, 0.137], [2.935, 6.141, 5.864], [10.204, 5.871, 10.923], [12.87, 0.526, 11.611], [2.12, 5.342, 9.589], [4.804, 7.729, 11.023], [14.096, 9.456, 12.89], [14.48, 5.714, 14.09], [14.025, 14.424, 2.368], [12.216, 10.873, 1.056], [9.618, 14.413, 9.603], [0.563, 11.19, 3.2], [1.439, 7.375, 2.565]], "Te": [[12.525, 9.451, 5.07], [3.635, 6.96, 8.175], [9.588, 4.464, 0.208], [14.165, 4.207, 6.635], [6.794, 2.407, 12.093], [0.37, 9.425, 8.304], [4.314, 2.057, 1.369], [7.365, 9.086, 8.726], [12.908, 7.033, 0.643], [5.195, 6.898, 2.009], [6.794, 5.07, 13.565], [11.047, 1.499, 6.984], [13.489, 0.567, 4.565], [8.252, 2.707, 9.651], [2.703, 8.246, 14.621], [6.237, 14.135, 10.783], [0.52, 12.346, 12.595], [3.907, 9.59, 12.506], [8.751, 12.332, 0.133], [6.903, 7.82, 14.822], [12.217, 3.435, 3.565], [6.743, 5.6, 3.905], [10.057, 6.972, 2.996], [13.696, 7.096, 9.767], [7.866, 2.948, 1.853], [10.601, 14.94, 2.57], [5.396, 11.727, 9.604], [6.828, 7.678, 6.296], [2.124, 0.384, 0.879], [11.62, 13.913, 7.949], [1.814, 14.804, 11.706], [9.746, 12.994, 4.441], [11.812, 2.918, 0.909], [6.062, 12.42, 5.875], [0.015, 1.432, 8.039], [2.911, 4.306, 2.379], [9.501, 14.083, 13.092], [9.759, 8.672, 5.199], [3.536, 0.223, 7.153], [1.522, 11.998, 7.615], [0.17, 2.074, 0.017], [9.338, 10.858, 7.887], [6.339, 11.227, 13.993], [6.642, 1.177, 4.611], [10.706, 7.58, 13.789], [11.409, 8.687, 9.19]]}}, "notes_on_the_results": {"why_null": "Values of youngs_modulus_gpa, bulk_modulus_gpa and shear_modulus_gpa that aren't known to be sound are left out."}, "run_times": ["melt and quench on a learned NEP in LAMMPS, and an anneal on PET-MAD-S 1.6, of which only 4 hot melts are used here, 6 runs (100 atoms): 999 to 1,128 s each on 4 vCPUs (AMD EPYC).", "r²SCAN+rVV10 dynamics in the DFT code, for one of a quench's four stages, 16 runs (100 atoms): 173 to 296 s each on one H100.", "r²SCAN+rVV10 relaxation, 4 runs (100 atoms): 97 to 523 s each on 8 vCPUs (AMD EPYC).", "r²SCAN optical spectrum and HSE06 levels in the DFT code, 4 runs (100 atoms): 253 to 386 s each on 16 vCPUs (Intel Xeon).", "r²SCAN+rVV10 elastic constants in the DFT code, with the ions' moves proposed by the learned potential PET-MAD-S 1.6, 4 runs (100 atoms): 211 to 320 s each on 16 vCPUs (AMD EPYC, Intel Xeon).", "r²SCAN response to a field in the DFT code, 3 runs (100 atoms): 24 to 35 s each on one H100.", "r²SCAN+rVV10 force constants in the DFT code, along moves proposed by the learned potential PET-MAD-S 1.6, 3 runs (100 atoms): 135 to 236 s each on 16 vCPUs (AMD EPYC, Intel Xeon)."]}